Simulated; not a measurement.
{"formula": "ZrRh3", "space_group": "Pm-3m", "property": "relaxed structure and ground state", "method": {"name": "optB88-vdW", "program": "VASP 6.6.1", "in_general": "The crystal is relaxed with density functional theory in VASP, a plane-wave PAW code, using optB88-vdW, a nonlocal van der Waals functional, with spin. DFT starts from a learned potential's guess (PET-MAD or PET-OMat) where that lies near the starting structure, and from the starting structure too where the guess goes far. A few collinear magnetic orders are tried wherever a moment survives, and the relaxation keeps the starting symmetry unless such an order lowers it. All this is at 0 K, for perfectly ordered crystals, without zero-point energy, spin–orbit coupling or a Hubbard U. VASP gives the energies, forces and stresses, and our own optimiser moves the atoms and the cell, with the stress corrected for the finite cutoff."}, "values": {"volume_Å3_per_atom": 15.46, "density_g_per_cm3": 10.74, "formation_energy_eV_per_atom": -0.723, "band_gap_eV": 0.0, "magnetic_order": "none"}, "structure": {"cell": {"a": 3.954}, "sites": [["Zr", "1a", 0, 0, 0], ["Rh", "3c", 0, 0.5, 0.5]], "relaxed_in": "optB88-vdW", "starting_structure": "a measured one from the Crystallography Open Database", "before_relaxation": {"space_group": "Pm-3m", "cell": {"a": 3.92}, "sites": [["Zr", "1a", 0, 0, 0], ["Rh", "3c", 0, 0.5, 0.5]]}}, "measured": ["Measured at an unlisted temperature: a = 3.920 Å (Institute of Physics Conference Series 37, 85, 1978; COD 1539035). The relaxed volume is 2.6% larger."], "notes_on_the_results": {"notes": ["Relaxed ZrRh₃: space group Pm-3m, 4 atoms in the primitive cell, 15.46 Å³ per atom, 10.74 g/cm³", "Neighbours: Zr has 12 Rh at 2.80 Å [cuboctahedron]. Rh has 4 Zr at 2.80 Å and 8 Rh at 2.80 Å [cuboctahedron]. The shortest Zr–Zr distance is 3.95 Å.", "Formation energy: −0.723 eV per atom, from hcp Zr (space group P6_3/mmc) and fcc Rh (space group Fm-3m).", "Magnetism: no moments. No lower state came from starting with parallel spins.", "Band gap (optB88-vdW): none, so it is a metal. The density of states at the Fermi level, averaged over about 0.1 eV, is 0.89 per eV per atom."]}, "run_times": {"this_calculation": ["VASP, optB88-vdW single point, 3 runs (4 atoms, light settings): from 18 s (5×5×5 k-mesh, spin-polarised) to 24 s (500 k-points, spin-polarised) on 16 vCPUs, summing to 64 s.", "The learned potential PET-OMat, finite-difference Hessian to precondition DFT's relaxation, 2 runs (4 atoms): 9 to 14 s each on 4 vCPUs (Intel Xeon).", "VASP, optB88-vdW relaxation, 2 runs (4 atoms, 3 steps): 54 s (500 k-points) and 96 s (2,048 k-points) on 16 vCPUs.", "VASP, optB88-vdW single point with band energies (4 atoms, 686 k-points, bands at 100 k-points): 38 s on 16 vCPUs (AMD EPYC).", "Together these used 69 vCPU-minutes."]}}